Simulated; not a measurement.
{"formula": "ScCrCl6", "space_group": "C2", "property": "effective masses", "method": {"name": "r²SCAN+U+rVV10 without spin–orbit coupling or phonons, as the bare bands' conductivity masses, averaged over each edge's carriers at 300 K", "program": "The DFT code and BoltzTraP2 26.3.1"}, "notes": ["The layers lie in the ab plane.", "A carrier's mass is the harmonic mean over directions.", "The distance to the next band is the least at one k-point, among the states within 0.1 eV of the edge.", "A density-of-states mass is that of one band with both spins which would hold as many carriers.", "The moments are held in their order, which a real crystal may have lost at 300 K. Another order, even of nearly the same energy, can halve or double a heavy mass.", "These masses can depend strongly on the U, and with the same U two codes differed by a quarter in one of our tests. Real carriers in such a crystal may hop as small polarons, which are left out.", "Coordinates of k are in the reciprocal axes of the conventional cell.", "The remaining notes are on the crystal's structure and ground state.", "In our tests on five chlorides and bromides, the gap in r²SCAN with a U was up to 1.5 eV too narrow.", "r²SCAN+U+rVV10 can choose the wrong magnetic order, or give one to a crystal that really has none."], "caution": "Some of these results are doubtful; see the notes after them.", "structure": {"cell": {"a": 6.162, "b": 10.659, "c": 6.172, "beta": 109.11}, "sites": [["Sc", "2a", 0, 0, 0], ["Cr", "2a", 0, 0.3329, 0], ["Cl", "4c", 0.2224, 0.1741, 0.2378], ["Cl", "4c", 0.2357, 0.3387, 0.7668], ["Cl", "4c", 0.2416, 0.486, 0.2353]], "relaxed_in": "r²SCAN+U+rVV10 (U = 1 eV on Cr)", "starting_structure": "a calculated one from the Open Quantum Materials Database"}, "values": {"electron_mass_mₑ": 6.6, "electron_masses_by_direction_mₑ": {"at 5° from [101]": 3.1, "along b": 9.4, "at 5° from [10−1]": 30}, "electron_mass_within_layers_mₑ": 9.5, "electron_density_of_states_mass_mₑ": 7.4, "effective_density_of_conduction_states_at_300_K_per_cm3": 5.1e+20, "conduction_bottom_at": "near k = (0.21, 1, 0.34)", "distance_to_the_next_conduction_band_of_its_spin_eV": 0.04, "distance_to_the_conduction_bottom_of_the_other_spin_eV": 0.82, "hole_mass_mₑ": 4.2, "hole_masses_by_direction_mₑ": {"at 6° from [101]": 2.7, "along b": 4.8, "at 6° from [10−1]": 7.9}, "hole_mass_within_layers_mₑ": 5.1, "hole_density_of_states_mass_mₑ": 5.1, "effective_density_of_valence_states_at_300_K_per_cm3": 2.9e+20, "valence_top_at": "near k = (0.17, 1, −0.07)", "distance_to_the_next_valence_band_of_its_spin_eV": 0.09, "distance_to_the_valence_top_of_the_other_spin_eV": 0.29}, "ground_state": {"method": "r²SCAN+U+rVV10", "program": "dft", "energy_above_hull_meV_per_atom": 9, "magnetic_order": "ferromagnetic", "kind_of_order_is_decided_in_this_method": false}, "notes_on_the_results": {"notes": ["HSE06 puts the valence top at zone-boundary point k = (0, 1, 0), so the holes' masses may differ from these.", "The remaining notes are on the crystal's structure and ground state.", "The magnetic order is undecided, since the lowest states are too close to rank with confidence.", "The gap depends on the order: in r²SCAN+U+rVV10 and on the same k-points, another state, with opposed spins and no net moment, has a gap that is 0.18 eV wider."], "on_the_method": {"known_error": "We have no test on magnets or on bands as narrow as its electrons' and holes', whose masses depend strongly on the functional and the U, and whose real carriers often hop as small polarons."}}, "run_times": {"this_property": ["r²SCAN+U+rVV10 single point with band energies, 6 runs (8 atoms, 6×6×6 k-mesh, spin-polarised): from 13 s (bands at 2 k-points) to 27 s (bands at 300 k-points) on 16 vCPUs (AMD EPYC), summing to 2.1 min.", "BoltzTraP2, band interpolation and Boltzmann transport (8 atoms, 8 bands, 506 irreducible k-points): 7 s on 4 vCPUs (AMD EPYC).", "Together these used 34 vCPU-minutes."]}}